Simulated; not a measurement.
{"formula": "Sn2S3", "space_group": "Pnma", "property": "refractive index and optical absorption", "method": {"name": "r²SCAN+rVV10 by independent particles, moved to HSE06's gap, without excitons, local fields, phonons or spin–orbit coupling", "program": "dft", "known_error": "In our tests on 54 crystals with direct gaps over 1.2 eV, it missed the refractive index measured below the gap by 3% on average, while Abbe numbers were about a quarter too high, and absorption near the edge was often only half the measured."}, "notes": ["Local fields would lower the index and the absorption most for light polarised perpendicular to its chains.", "The onsets share the error of HSE06's gap. In our tests on 150 semiconductors to which it gave 1 to 4 eV, HSE06 missed the measured gap by 0.3 eV on average, and was up to about 1 eV too narrow in ionic ones.", "Coordinates of k are in the reciprocal axes of the conventional cell."], "caution": "Some of these results are doubtful; see the notes after them.", "structure": {"cell": {"a": 8.974, "b": 3.758, "c": 14.083}, "sites": [["Sn", "4c", 0.0213, 0.25, 0.1683], ["Sn", "4c", 0.163, 0.25, 0.5517], ["S", "4c", 0.0199, 0.25, 0.3935], ["S", "4c", 0.1633, 0.25, 0.996], ["S", "4c", 0.2844, 0.25, 0.7122]], "relaxed_in": "r²SCAN+rVV10", "starting_structure": "a measured one from the Crystallography Open Database"}, "values": {"refractive_index_at_long_wavelengths": 2.94, "electronic_permittivity": 8.66, "refractive_index_at_589_nm": 3.34, "refractive_index_at_589_nm_by_polarisation": {"along a": 3.23, "along b": 3.29, "along c": 3.52}, "birefringence_at_long_wavelengths": 0.048, "birefringence_at_589_nm": 0.289, "abbe_number": null, "onset_of_direct_absorption_at_1_per_μm_eV": 1.39, "onset_above_band_gap_eV": 0.15, "onset_of_direct_absorption_at_10_per_μm_eV": 2.52, "direct_absorption_at_589_nm_per_μm": 2.5, "efficiency_of_an_ideal_solar_cell_0.5_μm_thick_by_direct_absorption_percent": 25.3}, "ground_state": {"method": "r²SCAN+rVV10", "program": "dft", "energy_above_hull_meV_per_atom": 0, "magnetic_order": "none"}, "notes_on_the_results": {"notes": ["Every transition is moved up by 0.40 eV, which makes the least direct gap 1.31 eV, as in HSE06. The band gap in HSE06 is 1.24 eV, and without phonons nothing is absorbed between the two.", "The transition across r²SCAN+rVV10's least direct gap, at a point near k = (0.04, 0, 0.42), is weak: its Kane energy 2|p|²/m is 0.13 eV, as a mean over polarisations (0.26 along a, 0.00 along b and 0.13 along c). Several states lie at each end, and the Kane energy is summed over those at one end. The first transition at that point whose mean Kane energy is 1 eV or more lies 1.02 eV higher.", "Some polarisation reaches 1 per μm at 1.35 eV, and at 1.69 eV all of them do, a spread of 0.34 eV. By axis, it is first reached at 1.35 eV along a, 1.69 eV along b and 1.57 eV along c.", "Up to 8 eV, the mean ε₂, smoothed, has a peak of 15 at 4.9 eV.", "Light of 589 nm lies above the direct gap, so the index there is the real part of a complex one, which we haven't tested and which can change fast with the wavelength. The mean index rises by 0.2616 from 656 to 486 nm, for an Abbe number of 9.0, which doesn't count, since the crystal absorbs at or near those wavelengths.", "Sunlight (AM1.5G) offers 38.1 mA/cm² above the band gap of 1.24 eV, of which a film 500 nm thick on a mirror, with no reflection at its front, absorbs 29.3. With only the radiative loss of a perfect absorber with that gap, a film's efficiency would be 25.3%.", "The remaining notes are on the crystal's structure and ground state.", "At its size, the gap in r²SCAN+rVV10 is typically 20 to 40% too narrow, by our tests, and can be under half the real one."]}, "run_times": {"this_property": ["HSE06 single point with band energies (20 atoms, 32 k-points, bands at 4 k-points): 2.8 min on 32 vCPUs (AMD EPYC).", "r²SCAN+rVV10 single point with independent-particle optics, 2 runs (20 atoms, 72 k-points): 20 s (1 k-point for the optics, 30 empty bands) and 2.4 min (88 empty bands) on 16 vCPUs.", "Together these used 2.2 vCPU-hours."]}}